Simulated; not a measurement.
{"formula": "Sr3P2", "space_group": "I-42d", "property": "phonon spectrum", "method": {"name": "harmonic phonons by finite displacements in r²SCAN+rVV10", "program": "The DFT code for the forces and phonopy 4.13 for the interpolation, with our own scripts for the force constants and sums", "known_error": "In our tests of r²SCAN on insulators without moments, the highest optical frequency at Γ, without any longitudinal shift, was typically 1.3% from the measured one (91 crystals) and the entropy at 298 K 1.2% (62), with nine in ten within about 6 and 4%, but one soft polar mode was 30% too low."}, "notes": ["The force constants are from frozen waves at 3 distinct wavevectors, on a superlattice that is at least 13 Å across.", "The LO–TO splitting is from Born charges and ε∞ found by perturbation theory with r²SCAN.", "The optical frequencies at Γ are without the shift of the longitudinal modes.", "The sums over the modes are given whether or not the crystal survives to each temperature, and leave out anharmonicity and thermal expansion.", "An instability between the calculated wavevectors could be missed, as could a weak one to a uniform strain.", "The Debye temperature is that of a Debye spectrum with the same mean frequency, and can lie far from the usual one, which rests on the sound waves.", "The dispersion's lines are in the reciprocal axes of the conventional cell, and run from Γ up to the wave that doubles the primitive cell. A point with * is interpolated, which is least sure for the lowest branches, and can make a real mode imaginary. At ζ = 0 the longitudinal modes have their shift for that direction. Only the lowest and the highest modes are listed, and … stands for the rest.", "Wavevectors q are in the reciprocal axes of the conventional cell."], "caution": "The crystal's structure or ground state is in some doubt; see the notes after the results.", "structure": {"cell": {"a": 9.299, "c": 27.779}, "sites": [["Sr", "16e", 0.0616, 0.1889, 0.065], ["Sr", "16e", 0.0688, 0.1913, 0.3902], ["Sr", "16e", 0.0818, 0.1624, 0.7313], ["P", "8c", 0, 0, 0.1633], ["P", "8d", 0.379, 0.25, 0.125], ["P", "16e", 0.1469, 0.2393, 0.2875]], "relaxed_in": "r²SCAN+rVV10", "starting_structure": "a calculated one from the Materials Project"}, "values": {"has_imaginary_modes": false, "highest_frequency_cm-1": 286, "optical_frequencies_at_gamma_cm-1": [46, 46, 52, 52, 52, 53, 59, 59, 62, 62, 62, 68, 68, 70, 70, 73, 76, 76, 77, 77, 82, 85, 86, 86, 87, 90, 93, 93, 93, 99, 99, 102, 103, 103, 104, 107, 107, 108, 108, 110, 112, 112, 113, 114, 117, 117, 118, 118, 119, 124, 128, 128, 129, 130, 135, 135, 136, 137, 139, 143, 143, 143, 148, 150, 151, 154, 154, 154, 159, 160, 163, 163, 163, 163, 163, 164, 164, 164, 170, 172, 173, 173, 179, 182, 183, 191, 191, 201, 210, 212, 212, 216, 216, 221, 221, 221, 229, 232, 235, 235, 237, 237, 243, 244, 244, 245, 247, 250, 250, 260, 261, 261, 264, 264, 265, 265, 281], "highest_longitudinal_frequency_at_gamma_cm-1": 286, "frequencies_at_zone_boundary_cm-1": {"q = (0, 0, 1)": [28, 28, 29, 29, 48, 48, 52, 52, 55, 55, 56, 56, 66, 66, 68, 68, 70, 70, 76, 76, 77, 77, 82, 82, 84, 84, 86, 86, 88, 88, 91, 91, 98, 98, 100, 100, 101, 101, 106, 106, 110, 110, 111, 111, 112, 112, 118, 118, 118, 118, 121, 121, 126, 126, 130, 130, 138, 138, 140, 140, 140, 140, 144, 144, 145, 145, 146, 146, 148, 148, 160, 160, 162, 162, 163, 163, 163, 163, 164, 164, 171, 171, 174, 174, 178, 178, 182, 182, 191, 191, 212, 212, 212, 212, 216, 216, 222, 222, 228, 228, 234, 234, 238, 238, 239, 239, 242, 242, 253, 253, 254, 254, 257, 257, 260, 260, 266, 266, 284, 284], "q = (1/2, 1/2, 0)": [49, 49, 56, 56, 59, 59, 63, 63, 68, 68, 72, 72, 74, 74, 75, 75, 78, 78, 79, 79, 82, 82, 85, 85, 87, 87, 88, 88, 90, 90, 93, 93, 97, 97, 100, 100, 101, 101, 102, 102, 104, 104, 110, 110, 112, 112, 114, 114, 117, 117, 119, 119, 124, 124, 125, 125, 127, 127, 128, 128, 136, 136, 136, 136, 137, 137, 146, 146, 149, 149, 153, 153, 154, 154, 158, 158, 163, 163, 164, 164, 168, 168, 177, 177, 179, 179, 180, 180, 196, 196, 202, 202, 215, 215, 216, 216, 221, 221, 221, 221, 235, 235, 237, 237, 241, 241, 244, 244, 252, 252, 257, 257, 270, 270, 271, 271, 273, 273, 274, 274]}, "dispersion_cm-1": {"(ζ, 0, 0)": {"ζ = 0": [0, 0, 0, 46, 46, 52, 52, 52, 53, 59, 60, 62, 62, 62, 68, 68, 70, 71, "…", 264, 264, 265, 279, 281], "ζ = 1/2*": [34, 40, 42, 43, 53, 53, 54, 55, 58, 64, 67, 67, 69, 71, 71, 74, "…", 266, 267, 275, 276, 278], "ζ = 1": [28, 28, 29, 29, 48, 48, 52, 52, 55, 55, 56, 56, 66, 66, 68, 68, 70, 70, 76, 76, 77, 77, 82, 82, 84, 84, 86, 86, 88, 88, "…", 254, 254, 257, 257, 260, 260, 266, 266, 284, 284]}, "(ζ, ζ, 0)": {"ζ = 0": [0, 0, 0, 46, 46, 52, 52, 52, 53, 59, 60, 62, 62, 62, 68, 68, 70, 71, "…", 264, 264, 265, 279, 281], "ζ = 1/4*": [30, 37, 50, 50, 55, 56, 58, 58, 59, 61, 62, 65, 66, 67, 69, "…", 266, 269, 270, 277, 278], "ζ = 1/2": [49, 49, 56, 56, 59, 59, 63, 63, 68, 68, 72, 72, 74, 74, 75, 75, 78, 78, 79, 79, 82, 82, 85, 85, 87, 87, 88, 88, 90, 90, "…", 257, 257, 270, 270, 271, 271, 273, 273, 274, 274]}, "(0, 0, ζ)": {"ζ = 0": [0, 0, 0, 46, 46, 52, 52, 52, 53, 59, 59, 62, 62, 62, 68, 68, 70, 70, 73, 76, 77, 77, 77, 83, "…", 261, 261, 264, 265, 265, 281, 286], "ζ = 1/2*": [15, 15, 29, 40, 40, 49, 49, 52, 52, 58, 58, 64, 65, 65, 68, 68, 72, 73, 73, 74, 76, 79, 79, "…", 260, 262, 266, 266, 282, 285], "ζ = 1": [28, 28, 29, 29, 48, 48, 52, 52, 55, 55, 56, 56, 66, 66, 68, 68, 70, 70, 76, 76, 77, 77, 82, 82, 84, 84, 86, 86, 88, 88, "…", 254, 254, 257, 257, 260, 260, 266, 266, 284, 284]}}, "density_of_states": {"bin_width_cm-1": 20, "percent_of_modes": [0, 1, 6, 10, 12, 13, 10, 10, 9, 4, 5, 7, 6, 6, 0]}, "mean_frequency_cm-1": 146, "mean_frequency_by_element_cm-1": {"Sr": 110, "P": 201}, "debye_temperature_of_the_mean_frequency_K": 280, "widest_gap_cm-1": 7, "branch_groups": [{"branches": 88, "range_cm-1": [0, 184], "kinetic_energy_percent": {"Sr": 78, "P": 22}}, {"branches": 32, "range_cm-1": [191, 286], "kinetic_energy_percent": {"P": 90}}], "zero_point_energy_meV_per_atom": 27.2, "vibrational_free_energy_meV_per_atom": {"50 K": 26, "100 K": 22, "200 K": 0, "298 K": -34, "600 K": -179, "1000 K": -432}, "vibrational_entropy_J_per_K_mol_atoms": {"50 K": 4.7, "100 K": 13.8, "200 K": 27.9, "298 K": 37.1, "600 K": 54.1, "1000 K": 66.7}, "isochoric_heat_capacity_J_per_K_mol_atoms": {"50 K": 9.0, "100 K": 17.3, "200 K": 22.5, "298 K": 23.8, "600 K": 24.6, "1000 K": 24.8}, "isochoric_specific_heat_at_298_K_J_per_g_K": 0.366, "mean_on_site_force_constant_N_per_m": {"Sr": 72, "P": 79}, "rms_displacement_along_one_axis_at_298_K_Å": {"Sr": 0.109, "P": 0.107}, "rms_displacement_along_one_axis_at_0_K_Å": {"Sr": 0.045, "P": 0.056}, "rms_displacement_by_axis_at_298_K_Å": {"Sr": {"c": 0.108, "perpendicular to c": 0.11}, "P": {"c": 0.104, "perpendicular to c": 0.108}}}, "ground_state": {"method": "r²SCAN+rVV10", "program": "dft", "energy_above_hull_meV_per_atom": 0, "magnetic_order": "none"}, "notes_on_the_results": {"notes": ["The zone's boundary is listed only where a wave doubles the cell. The softest mode there has 84% of its kinetic energy on Sr and 16% on P, and moves the atoms mostly perpendicular to c.", "The remaining notes are on the crystal's structure and ground state.", "An estimate puts this formula's other structure higher. It rests on a stored DFT result in the DFT code's r²SCAN, shifted by a fit to the scale of the DFT code's r²SCAN+rVV10. Only the shift depends on a structure that a learned potential relaxed.", "In r²SCAN+rVV10, a gap as narrow as this crystal's is often half the real one, or less."]}, "run_times": {"this_property": ["r²SCAN+rVV10 single point, 79 runs: from 54 s (40 atoms, 64 k-points) to 8.1 min (80 atoms, 32 k-points) on 16 vCPUs, summing to 4.6 h.", "r²SCAN DFPT permittivity and Born charges with their ground state (40 atoms, 32 k-points, further k-points of its own for the field's response): 15 s on one H100 GPU.", "phonopy, phonon spectrum and thermal properties from given force constants (40 atoms): 10 s on 4 vCPUs (AMD EPYC).", "phonopy, phonon density of states from given force constants (40 atoms): 4 s on 4 vCPUs (AMD EPYC).", "phonopy, phonon dispersion from given force constants (40 atoms): 2 s on 4 vCPUs (AMD EPYC).", "Together these used 73 vCPU-hours and 15 s of an H100."]}}